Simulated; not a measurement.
{"formula": "Cu2HgGeTe2Se2", "space_group": "C2", "property": "effective masses", "method": {"name": "HSE06 with spin–orbit coupling and without phonons, as the bare bands' conductivity masses, averaged over each edge's carriers at 300 K", "program": "dft"}, "notes": ["Coordinates of k are in the reciprocal axes of the conventional cell.", "The remaining notes are on the crystal's structure and ground state.", "r²SCAN+rVV10 puts Cu's and Ag's filled d levels too high, so such a compound's gap is typically 0.6 to 1.1 eV too narrow, and can close."], "caution": "Some of these results are doubtful; see the notes after them.", "structure": {"cell": {"a": 12.835, "b": 5.966, "c": 5.948, "beta": 116.71}, "sites": [["Cu", "4c", 0.25, 0, 0.2776], ["Hg", "2a", 0, 0.5038, 0], ["Ge", "2b", 0, 0.0314, 0.5], ["Te", "4c", 0.1417, 0.7775, 0.87], ["Se", "4c", 0.134, 0.2428, 0.3974]], "relaxed_in": "r²SCAN+rVV10", "starting_structure": "a calculated one from the Open Quantum Materials Database"}, "values": {"electron_mass_mₑ": 0.071, "electron_mass_in_the_lightest_direction_mₑ": 0.068, "electron_mass_in_the_heaviest_direction_mₑ": 0.074, "electron_density_of_states_mass_mₑ": 0.06, "effective_density_of_conduction_states_at_300_K_per_cm3": 3.7e+17, "hole_mass_mₑ": 0.36, "hole_mass_in_the_lightest_direction_mₑ": 0.2, "hole_mass_in_the_heaviest_direction_mₑ": 0.88, "hole_density_of_states_mass_mₑ": 0.35, "effective_density_of_valence_states_at_300_K_per_cm3": 5.2e+18}, "ground_state": {"method": "r²SCAN+rVV10", "program": "dft", "energy_above_hull_meV_per_atom": 21, "magnetic_order": "none"}, "notes_on_the_results": {"notes": ["Electrons at 300 K, from the DFT code's levels in HSE06, with spin–orbit coupling. The sums are on a k-mesh of 151,424 points, which is filled where there are carriers. HSE06's levels were found at 715 distinct points, and give a gap of 0.31 eV. The electrons lie in one valley at Γ. Another minimum is 0.16 eV further from the gap, in two valleys at the zone-boundary point k = (0.5, 0.5, −0.5).", "Over all their valleys, the conductivity mass is 0.068 mₑ along b, 0.070 at 26° from a and 0.074 at 26° from the normal to the ab plane, with a harmonic mean of 0.071. The density-of-states mass is 0.060 mₑ, and so the complexity factor is 0.8, which is that mass over the conductivity mass's harmonic mean in all three directions, both unrounded, to the power 3/2. Among the calculated states within 0.1 eV of the edge and the valleys within 0.2 eV, the next band lies at least 1.58 eV higher at the same wavevector.", "HSE06 can misplace one valley against another by 0.1 eV. The assured values, the least that are left with any one moved that far, though none beyond 0.2 eV is moved towards the edge, are 0.059 mₑ for the density-of-states mass and 0.8 for the complexity factor. With such a move either way, of the farther valleys too, or with none, the conductivity mass is estimated at 0.067 to 0.10 mₑ in whichever direction is then lightest, and 0.073 to 0.12 in the heaviest.", "By our limits, HSE06 was made self-consistent on a thinned k-mesh here. In our tests such a mesh left light masses up to 7% off where the direct gap was under 0.8 eV.", "The least direct gap is only 0.31 eV. Light masses often go nearly as that gap, and then share HSE06's error in it. Their mean at 300 K can be well above the mass at the edge itself.", "Holes at 300 K, from the DFT code's levels in HSE06, with spin–orbit coupling. The sums are on a k-mesh of 58,752 points, which is filled where there are carriers. HSE06's levels were found at 843 distinct points, and give a gap of 0.31 eV. The holes lie in one valley at Γ.", "Over all their valleys, the conductivity mass is 0.20 mₑ at 24° from the normal to the ab plane, 0.43 along b and 0.88 at 24° from a, with a harmonic mean of 0.36. The density-of-states mass is 0.35 mₑ, and so the complexity factor is 1.0, which is that mass over the conductivity mass's harmonic mean in all three directions, both unrounded, to the power 3/2. Among the calculated states within 0.1 eV of the edge, the next band lies at least 0.08 eV lower at the same wavevector.", "The edge itself lies off its valley's centre, 0.01 eV nearer the gap, where the first two levels part. The distance to the next band is taken from their mean.", "The least direct gap is only 0.32 eV. Light masses often go nearly as that gap, and then share HSE06's error in it. Their mean at 300 K can be well above the mass at the edge itself."], "on_the_method": {"known_error": "We have no test on so narrow a gap, and in our tests on 15 crystals without moments and with gaps over 1 eV, HSE06's electron masses were typically 10% from the measured ones, while holes' are less sure."}}, "run_times": {"this_property": ["HSE06 single point with band energies, 2 runs (8 atoms, 75 k-points): 2.0 min (bands at 2 k-points) and 2.3 min (bands at 5 k-points) on 16 vCPUs (AMD EPYC).", "HSE06 single point (8 atoms, 75 k-points): 86 s on 16 vCPUs (AMD EPYC).", "r²SCAN single point with band energies, 2 runs (8 atoms, 32 k-points, bands at 88 k-points): 32 to 35 s each on 4 vCPUs (AMD EPYC).", "HSE06+SOC single point with band energies, 170 runs (8 atoms, 32 k-points): from 7.8 min (bands at 1 k-point) to 20 min (bands at 10 k-points) on 16 vCPUs (AMD EPYC), summing to 38 h.", "Together these used 613 vCPU-hours."]}}